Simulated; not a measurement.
{"formula": "Ni2PtZn", "space_group": "I-4m2", "property": "magnetocrystalline anisotropy and orbital moments", "method": {"name": "r²SCAN with spin–orbit coupling, in the projected form, by second variation, summed by tetrahedra", "program": "dft", "known_error": "On 20 ferromagnetic metals in our tests, given their measured structures and orders, it had the measured easy direction for 16 and the anisotropy constant within a factor of two for 10, but another order can reverse its sign. r²SCAN has no unique form for spins that can tilt. On 60 random magnets with small cells, in the DFT code but with smearing, older PAW data and coarser k-meshes, the spin–orbit part in its multicollinear form, which we trust less, differed from the projected form's by a median of 21%, and had the other sign for 6. In the projected form, second variation came within 10% of self-consistent runs for 56 of the 58 of those that had both."}, "notes": ["The anisotropy field is 2K/M, the magnetic hardness is √(K/μ₀M²), and the bound on the energy product is for a coercivity as large as that field.", "With so heavy an element, second variation can be a third off a self-consistent result.", "The anisotropy is for 0 K, and includes the dipolar energy. We haven't tested the orbital moments against measurements.", "An element's sites are numbered as they come in the structure.", "The remaining notes are on the crystal's structure and ground state.", "r²SCAN can give a metal moments that are too large, or that the real one lacks, and can choose the wrong order."], "structure": {"cell": {"a": 3.732, "c": 7.142}, "sites": [["Ni", "2a", 0, 0, 0], ["Ni", "2c", 0, 0.5, 0.25], ["Pt", "2b", 0, 0, 0.5], ["Zn", "2d", 0, 0.5, 0.75]], "relaxed_in": "r²SCAN", "starting_structure": "a calculated one from the Alexandria database"}, "values": {"anisotropy_constant_MJ_per_m3": 0.79, "anisotropy_energy_meV_per_magnetic_atom": 0.12, "easy_axis": "c", "direction_is_clear_of_the_k_point_error": true, "anisotropy_field_T": 5.6, "magnetic_hardness_parameter": 2.79, "bound_on_the_energy_product_kJ_per_m3": 25, "spin_magnetisation_T": 0.36, "orbital_moments_μB": {"spins along c": {"Ni1": -0.004, "Ni2": 0.074, "Pt": 0.069}, "spins along a": {"Ni1": 0.034, "Ni2": 0.037, "Pt": 0.064}}}, "ground_state": {"method": "r²SCAN", "program": "dft", "energy_above_hull_meV_per_atom": 55, "magnetic_order": "ferromagnetic"}, "notes_on_the_results": {"notes": ["Spin–orbit coupling is added to the collinear state by second variation. In r²SCAN the spin moments within atomic spheres are Ni1 0.59, Ni2 0.89, Pt 0.19 μB.", "The easy axis is c. Spins at right angles to it, along a, cost 0.122 meV per magnetic atom more, so K = 0.79 MJ/m³, to within about 0.16 from the k-points and how they are summed.", "In meV per magnetic atom, the energy along a less that along c is made of +0.172 from spin–orbit coupling in second variation with smearing, −0.051 from removing the smearing and +0.001 from the dipolar fields between the atoms (without a sample's shape). Half the change in each element's spin–orbit energy is Ni +0.184, Pt +0.017, Zn −0.009. That splits what two elements cause together equally between them, and would add up to the first part if second order were exact.", "Orbital moments are means over a site's atoms, projected on orthogonalised (Löwdin) atomic orbitals, in second variation, and positive where parallel to the atom's spin.", "The dipolar part is summed over the spin density of the run without spin–orbit coupling. It leaves out each atom's field on itself, taking an atom to be all the points that lie nearest to it.", "In its projected form, r²SCAN sees the spin density only along the direction that is being tested, so a tilt of the spins away from that direction has no exchange field.", "The finest k-mesh has 23,328 points. The directions' energies are summed on it by tetrahedra, which have no smearing but converge more slowly with the k-mesh. The density, the spin and orbital moments and the elements' shares have a Gaussian smearing of 0.1 eV. The PAW data and the cutoff, of 627 eV, are the defaults of the DFT code."]}, "run_times": {"this_property": ["r²SCAN single point (4 atoms, 864 k-points, spin-polarised): 18 s on 4 vCPUs (Intel Xeon).", "NumPy and SciPy, dipolar sum over the spin density: 2 s on 4 vCPUs (Intel Xeon).", "r²SCAN single point with force-theorem magnetic anisotropy, continued from the converged state, 2 runs (4 atoms, 864 k-points, spin-polarised): 2.1 min (6,912-point k-mesh for the non-self-consistent bands) and 4.7 min (23,328-point k-mesh for the non-self-consistent bands) on 4 vCPUs (Intel Xeon).", "Together these used 29 vCPU-minutes."]}}